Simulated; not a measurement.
{"formula": "Na2Be4(B2O5)(BO3)2", "space_group": "P1", "property": "the band gap in LAK, TASK, mTASK or HLE17, semilocal stand-ins for a hybrid", "method": {"name": "a meta-GGA made for gaps, starting from the crystal as relaxed in r²SCAN", "program": "VASP 6.6.1", "settings": {"functional": "LAK"}, "in_general": "Each meta-GGA is self-consistent on the ground state's structure and magnetic order, without spin–orbit coupling. Against measured gaps, our mean signed errors for s–p semiconductors and for insulators over 4.5 eV were: TASK +0.1 and −0.5 eV, mTASK +0.4 and +0.5, LAK −0.2 and −2.4, HLE17 −0.3 and −1.7, and r²SCAN −0.6 and −2.5. All were low for oxides with empty d shells, and TASK averaged −0.7 in oxides and fluorides. VASP gives the levels, and our own scripts find the band edges. Any check in GPAW calls Libxc through a wrapper of our own for LAK and HLE17, and makes some of its PAW files afresh."}, "values": {"band_gap_in_LAK_in_eV": null, "excess_of_the_least_direct_gap_over_the_band_gap_in_LAK_in_eV": null}, "structure": {"cell": {"a": 8.833, "b": 12.73, "c": 15.227, "alpha": 90, "beta": 89.98, "gamma": 69.61}, "sites": [["Na", "1a", 0, 0, 0], ["Na", "1a", 0.0038, 0.5012, 0.6624], ["Na", "1a", 0.0246, 0.4315, 0.2057], ["Na", "1a", 0.0282, 0.9516, 0.5334], ["Na", "1a", 0.1128, 0.5442, 0.9013], ["Na", "1a", 0.1223, 0.9852, 0.7621], ["Na", "1a", 0.1273, 0.4668, 0.4373], ["Na", "1a", 0.1839, 0.9072, 0.2991], ["Na", "1a", 0.475, 0.0304, 0.7975], ["Na", "1a", 0.5234, 0.485, 0.9381], ["Na", "1a", 0.5262, 0.9624, 0.2608], ["Na", "1a", 0.5279, 0.4134, 0.4033], ["Na", "1a", 0.623, 0.0028, 0.0396], ["Na", "1a", 0.6254, 0.513, 0.7014], ["Na", "1a", 0.6471, 0.96, 0.5085], ["Na", "1a", 0.6575, 0.4373, 0.1597], ["Be", "1a", 0.0341, 0.7934, 0.8874], ["Be", "1a", 0.0352, 0.264, 0.0613], ["Be", "1a", 0.0439, 0.2723, 0.5518], ["Be", "1a", 0.0623, 0.7396, 0.3931], ["Be", "1a", 0.0979, 0.1872, 0.8896], ["Be", "1a", 0.1036, 0.6871, 0.0554], ["Be", "1a", 0.1071, 0.1499, 0.3971], ["Be", "1a", 0.1124, 0.6582, 0.5622], ["Be", "1a", 0.2892, 0.2979, 0.8066], ["Be", "1a", 0.3009, 0.7772, 0.6369], ["Be", "1a", 0.3088, 0.2537, 0.3092], ["Be", "1a", 0.3149, 0.7701, 0.1462], ["Be", "1a", 0.3312, 0.1813, 0.6459], ["Be", "1a", 0.3337, 0.7, 0.809], ["Be", "1a", 0.3338, 0.1772, 0.1374], ["Be", "1a", 0.3586, 0.6506, 0.3028], ["Be", "1a", 0.5326, 0.2803, 0.0627], ["Be", "1a", 0.5395, 0.7896, 0.8976], ["Be", "1a", 0.5453, 0.253, 0.5557], ["Be", "1a", 0.5504, 0.7547, 0.39], ["Be", "1a", 0.5905, 0.1911, 0.8955], ["Be", "1a", 0.6067, 0.6686, 0.0521], ["Be", "1a", 0.6109, 0.6771, 0.5612], ["Be", "1a", 0.6182, 0.1462, 0.388], ["Be", "1a", 0.7911, 0.2928, 0.8114], ["Be", "1a", 0.8071, 0.7627, 0.1475], ["Be", "1a", 0.8076, 0.7856, 0.6382], ["Be", "1a", 0.8154, 0.2526, 0.3065], ["Be", "1a", 0.8282, 0.6971, 0.8055], ["Be", "1a", 0.8342, 0.1656, 0.1389], ["Be", "1a", 0.8356, 0.189, 0.6475], ["Be", "1a", 0.8544, 0.6542, 0.3127], ["B", "1a", 0.0611, 0.2392, 0.7244], ["B", "1a", 0.072, 0.725, 0.7249], ["B", "1a", 0.0782, 0.1944, 0.2259], ["B", "1a", 0.0829, 0.708, 0.2247], ["B", "1a", 0.3025, 0.2464, 0.9748], ["B", "1a", 0.3053, 0.4828, 0.0923], ["B", "1a", 0.3118, 0.7465, 0.9765], ["B", "1a", 0.3158, 0.9854, 0.9392], ["B", "1a", 0.3174, 0.4588, 0.2605], ["B", "1a", 0.3219, 0.9711, 0.1088], ["B", "1a", 0.3299, 0.9783, 0.6079], ["B", "1a", 0.3308, 0.2029, 0.4747], ["B", "1a", 0.3339, 0.7057, 0.4753], ["B", "1a", 0.3405, 0.9572, 0.4389], ["B", "1a", 0.3455, 0.4883, 0.7642], ["B", "1a", 0.3493, 0.4576, 0.5933], ["B", "1a", 0.5644, 0.7467, 0.7248], ["B", "1a", 0.5659, 0.2298, 0.7267], ["B", "1a", 0.5738, 0.2062, 0.2244], ["B", "1a", 0.5897, 0.6927, 0.2235], ["B", "1a", 0.8002, -0.0072, 0.8502], ["B", "1a", 0.8081, 0.2376, 0.9759], ["B", "1a", 0.8166, 0.7393, 0.9756], ["B", "1a", 0.8166, 0.4719, 0.5176], ["B", "1a", 0.8185, 0.2191, 0.4749], ["B", "1a", 0.8197, 0.9869, 0.682], ["B", "1a", 0.8203, 0.4553, 0.3519], ["B", "1a", 0.8259, 0.7197, 0.4742], ["B", "1a", 0.8353, 0.9627, 0.1821], ["B", "1a", 0.8403, 0.4889, 0.8478], ["B", "1a", 0.8436, 0.4695, 0.0161], ["B", "1a", 0.8674, 0.9475, 0.3512], ["O", "1a", 0.0045, 0.7116, 0.1469], ["O", "1a", 0.011, 0.177, 0.303], ["O", "1a", 0.0153, 0.6901, 0.302], ["O", "1a", 0.1875, 0.0192, 0.4155], ["O", "1a", 0.2017, 0.5281, 0.5681], ["O", "1a", 0.207, 0.255, 0.7239], ["O", "1a", 0.2096, 0.5592, 0.0358], ["O", "1a", 0.213, 0.7469, 0.7237], ["O", "1a", 0.2126, 0.0584, 0.8824], ["O", "1a", 0.2166, 0.2213, 0.225], ["O", "1a", 0.2191, 0.2618, 0.8975], ["O", "1a", 0.228, 0.2389, 0.0522], ["O", "1a", 0.2293, 0.7243, 0.2273], ["O", "1a", 0.23, 0.7574, 0.898], ["O", "1a", 0.2309, 0.7557, 0.0544], ["O", "1a", 0.2435, 0.7237, 0.5511], ["O", "1a", 0.244, 0.2238, 0.5513], ["O", "1a", 0.2465, 0.4749, 0.1771], ["O", "1a", 0.248, 0.2093, 0.3972], ["O", "1a", 0.2501, 0.9089, 0.6314], ["O", "1a", 0.2616, 0.4275, 0.7994], ["O", "1a", 0.2597, 0.9751, 0.0235], ["O", "1a", 0.2617, 0.6945, 0.3977], ["O", "1a", 0.2875, 0.3836, 0.3155], ["O", "1a", 0.307, 0.8949, 0.1667], ["O", "1a", 0.3531, 0.0534, 0.6643], ["O", "1a", 0.3835, 0.5667, 0.8118], ["O", "1a", 0.3952, 0.0453, 0.1312], ["O", "1a", 0.3954, 0.9694, 0.5231], ["O", "1a", 0.405, 0.4671, 0.6783], ["O", "1a", 0.408, 0.5202, 0.2862], ["O", "1a", 0.4456, 0.8858, 0.3818], ["O", "1a", 0.446, 0.3808, 0.5376], ["O", "1a", 0.4556, 0.412, 0.0695], ["O", "1a", 0.4638, 0.2333, 0.9766], ["O", "1a", 0.4673, 0.9207, 0.9149], ["O", "1a", 0.4752, 0.7231, 0.9738], ["O", "1a", 0.4836, 0.7498, 0.8022], ["O", "1a", 0.4881, 0.2237, 0.8043], ["O", "1a", 0.4902, 0.7023, 0.4764], ["O", "1a", 0.4906, 0.2167, 0.1474], ["O", "1a", 0.4958, 0.1791, 0.4753], ["O", "1a", 0.4993, 0.21, 0.6498], ["O", "1a", 0.5, 0.7202, 0.6492], ["O", "1a", 0.5066, 0.1834, 0.2998], ["O", "1a", 0.511, 0.6908, 0.1463], ["O", "1a", 0.5145, 0.6911, 0.302], ["O", "1a", 0.6921, 0.5385, 0.0362], ["O", "1a", 0.6962, 0.0611, 0.9089], ["O", "1a", 0.7063, 0.2532, 0.7264], ["O", "1a", 0.7098, 0.763, 0.7237], ["O", "1a", 0.7215, 0.2191, 0.2247], ["O", "1a", 0.719, 0.2582, 0.9005], ["O", "1a", 0.7242, 0.0171, 0.3835], ["O", "1a", 0.7269, 0.5504, 0.5747], ["O", "1a", 0.7318, 0.2397, 0.0546], ["O", "1a", 0.7349, 0.7502, 0.5494], ["O", "1a", 0.7359, 0.2242, 0.3968], ["O", "1a", 0.7365, 0.7452, 0.8977], ["O", "1a", 0.74, 0.222, 0.5525], ["O", "1a", 0.7407, 0.734, 0.0529], ["O", "1a", 0.743, 0.6965, 0.2239], ["O", "1a", 0.7449, -0.005, 0.7641], ["O", "1a", 0.7471, 0.7245, 0.3962], ["O", "1a", 0.7488, 0.8952, 0.164], ["O", "1a", 0.7517, 0.4604, 0.4355], ["O", "1a", 0.7586, 0.423, 0.8192], ["O", "1a", 0.7984, 0.3814, 0.2931], ["O", "1a", 0.8108, 0.9083, 0.6243], ["O", "1a", 0.8478, 0.039, 0.1225], ["O", "1a", 0.8659, 0.5661, 0.7936], ["O", "1a", 0.8998, 0.0571, 0.6614], ["O", "1a", 0.9064, 0.4774, 0.9326], ["O", "1a", 0.9051, 0.523, 0.3309], ["O", "1a", 0.9106, 0.9553, 0.2635], ["O", "1a", 0.9318, 0.3926, 0.075], ["O", "1a", 0.9519, 0.9243, 0.8726], ["O", "1a", 0.9696, 0.404, 0.5377], ["O", "1a", 0.9725, 0.7395, 0.9744], ["O", "1a", 0.9726, 0.2123, 0.9746], ["O", "1a", 0.9776, 0.2083, 0.4747], ["O", "1a", 0.9795, 0.8718, 0.4022], ["O", "1a", 0.9842, 0.2376, 0.6468], ["O", "1a", 0.9893, 0.2248, 0.8015], ["O", "1a", 0.9919, 0.685, 0.4757], ["O", "1a", 0.9972, 0.724, 0.8036], ["O", "1a", 1.0019, 0.7033, 0.6499], ["O", "1a", 1.003, 0.1926, 0.1473]], "relaxed_in": "r²SCAN", "starting_structure": "a measured one from the Crystallography Open Database"}, "notes_on_the_results": {"notes": ["Band gap in LAK, by VASP, on the structure that r²SCAN gave: not settled, since VASP was stopped at our time limit for one cycle."]}, "run_times": {"this_calculation": ["VASP, LAK ground state and band-edge search, unfinished (168 atoms, 8 k-points): 8.8 h on 60 vCPUs (AMD EPYC)."]}}